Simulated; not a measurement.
{"formula": "BaAu", "space_group": "Pnma", "property": "phonon-limited electrical resistivity", "method": {"name": "Harmonic phonons and their coupling to the electrons by linear response in PBEsol, with spin–orbit coupling, and then the Boltzmann equation, whose result our own script scales to the converged plasma energy", "program": "dft", "known_error": "In our tests on 16 heavy metals it gave 0.6 to 1.3 times the measured resistivities, and typically 0.85 times."}, "notes": ["The mesh of phonons stands for a supercell 13 Å wide. The electrons' smearing of 0.4 eV, with which the phonons were calculated, can hide a weak charge-density wave. For the sums over the Fermi surface, the phonons and their coupling were interpolated onto a much denser mesh.", "The resistivity that is given without an axis is the inverse of the conductivity's mean over directions, the mean free path is a mean too, and the plasma energy a root mean square.", "The mean free path isn't scaled to the converged plasma energy, and its convergence with the mesh for the Fermi surface wasn't checked. With an eighth of the points on the mesh for the Fermi surface, the resistivity comes out within 1%, and the wire's differs by under 1%. The full mesh's density of states is within 3% of the converged one. The phonons' own mesh wasn't refined. At q = (0.5, 0, 0), q = (0.5, 0, 0.5), q = (0.5, 0.5, 0) and q = (0.5, 0.5, 0.5) in the reciprocal axes of the cell that is given, where a distortion would double the primitive cell, the phonons are merely interpolated, so an instability there could be missed.", "In our tests on 19 superconductors, which were without spin–orbit coupling, λ in PBEsol missed the value inferred from experiment by a factor of 1.4 on average.", "It's in PBEsol since we don't run r²SCAN's linear response with spin–orbit coupling."], "caution": "Some of these results are doubtful; see the notes after them.", "values": {"resistivity_300K_microohm_cm": 59, "resistivity_by_axis_300K_microohm_cm": {"a": 78, "b": 46, "c": 62}, "resistivity_rise_300K_percent_per_K": 0.34, "resistivity_77K_microohm_cm": 14, "resistivity_of_8nm_wire_along_best_of_three_axes_300K_microohm_cm": 72, "current_weighted_mean_free_path_300K_nm": 5.7, "drude_lifetime_300K_fs": 14, "electronic_thermal_conductivity_by_wiedemann_franz_300K_W_per_m_K": 12, "plasma_energy_eV": 2.4, "plasma_energy_by_axis_eV": {"a": 2.1, "b": 2.7, "c": 2.4}, "root_mean_square_fermi_speed_1e6_m_per_s": 0.35, "states_of_both_spins_at_fermi_level_per_eV_per_atom": 0.6, "electron_phonon_coupling_lambda": 0.3, "transport_electron_phonon_coupling": 0.3, "phonon_energy_below_which_half_of_the_transport_coupling_lies_meV": 6.9, "phonon_energy_below_which_half_of_the_resistivity_at_77K_lies_meV": 6.7}, "structure": {"cell": {"a": 8.364, "b": 5.002, "c": 6.403}, "sites": [["Ba", "4c", 0.1857, 0.25, 0.14], ["Au", "4c", 0.0381, 0.25, 0.6378]], "relaxed_in": "r²SCAN", "starting_structure": "a measured one from the Crystallography Open Database"}, "ground_state": {"method": "r²SCAN", "program": "dft", "energy_above_hull_meV_per_atom": 0, "magnetic_order": "none"}, "notes_on_the_results": {"notes": ["The values aren't for the structure given, but for the one to which it relaxes again in PBEsol without spin–orbit coupling, where its volume is 5.1% smaller.", "In μΩ cm, the resistivity is 1207 times the transport coupling, λ_tr, over the square of the plasma energy in eV, times 0.99 for how fully 300 K excites the phonons, and times 0.99 for the rest: the current favours the states that scatter least, and the bands change within kT of the Fermi level. The rise with temperature and the value at 77 K are by Ziman's formula, which at 77 K lay 10 to 80% above the full Boltzmann equation in our tests.", "The wire is a square one along b, the best of three directions at right angles, whose walls scatter every electron diffusely. Wires in other directions may differ: in our two tests on cubic metals, they gave up to 7% more in NiAl, and about twice as much in ReO₃."]}, "run_times": {"this_property": ["PBEsol single point, 2 runs (8 atoms): 6 s (36 k-points) and 21 s (320 k-points) on 4 vCPUs (Intel Xeon).", "PBEsol relaxation (8 atoms, 160 k-points, 5 steps): 14 s on 4 vCPUs (Intel Xeon).", "PBEsol+SOC DFPT electron–phonon coupling with its ground state, Boltzmann resistivity and Eliashberg equations (8 atoms, 216 k-points, 8-point q-mesh, 4,096-point fine k- and q-mesh): 4.2 h on 60 vCPUs (Intel Xeon).", "Together these used 255 vCPU-hours."]}}